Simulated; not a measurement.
{"formula": "MgPdAgAu", "space_group": "F-43m", "property": "Mössbauer parameters", "of": {"nucleus": "197Au"}, "method": {"name": "r²SCAN", "program": "dft", "known_error": "In our tests on ten salts, and no alloy, its splittings missed the measured ones by 0.4 mm/s on average, and by as much where they were small."}, "notes": ["The parameters are for atoms at rest. They are calculated with harder PAW data than usual. Velocities are for the γ ray of 77.3 keV.", "The line was fitted to shifts from −1.47 to +2.45 mm/s, so one outside that range may be further off.", "The values leave out spin–orbit coupling."], "values": {"sites": {"Au": {"isomer_shift_mm_per_s": null, "quadrupole_splitting_mm_per_s": 0}}}, "structure": {"cell": {"a": 6.432}, "sites": [["Mg", "4a", 0, 0, 0], ["Pd", "4c", 0.25, 0.25, 0.25], ["Ag", "4b", 0.5, 0.5, 0.5], ["Au", "4d", 0.75, 0.75, 0.75]], "relaxed_in": "r²SCAN", "starting_structure": "a calculated one from the Open Quantum Materials Database"}, "ground_state": {"method": "r²SCAN", "program": "dft", "energy_above_hull_meV_per_atom": 62, "magnetic_order": "none"}, "notes_on_the_results": {"notes": ["At Au the isomer shift comes out as +2.52 mm/s.", "By Löwdin's projections, Au's d orbitals hold 9.82 electrons. These counts move charge from anions to cations, so they compare only between sites with like neighbours, and to about 0.03 electron.", "The isomer shift is against a source in Pt, from the density at the nucleus by a straight line that is fitted to the measured shifts of 12 sites. It misses those by nearly a fifth of their range, so the shift isn't given as a value."]}, "run_times": {"this_property": ["r²SCAN single point with electric field gradients, 2 runs (4 atoms, 800 eV cutoff): 31 s (18×18×18 k-mesh) and 59 s (25×25×25 k-mesh) on 4 vCPUs (AMD EPYC).", "r²SCAN single point (4 atoms, 15×15×15 k-mesh): 16 s on 4 vCPUs (AMD EPYC).", "Together these used 7.1 vCPU-minutes."]}}